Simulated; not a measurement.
{"formula": "LaNi3PtB", "space_group": "P6/mmm", "property": "plasma frequency and Fermi velocity", "method": {"name": "r²SCAN", "program": "The DFT code and BoltzTraP2 26.3.1", "known_error": "In our tests on 28 metals, its plasma frequencies missed the measured ones by 13% in the median and were mostly too high, most of all in the magnets Fe and FeSn, at 1.7 and 2.6 times the measured."}, "notes": ["BoltzTraP2 interpolated the bands from 126 irreducible k-points. The sums over the Fermi surface are at 300 K, without spin–orbit coupling. The plasma frequency is Drude's, unscreened. All electrons are taken to have one mean free path λ, which isn't calculated. Correlations that make electrons heavier are left out."], "values": {"plasma_frequency_eV": 3.42, "rms_fermi_velocity_1e5_m_per_s": 4.03, "resistivity_times_mean_free_path_1e-16_ohm_m2": 18.7, "lowest_plasma_frequency_eV": 2.19, "highest_plasma_frequency_eV": 5.06, "resistivity_times_mean_free_path_along_best_axis_1e-16_ohm_m2": 9.34, "resistivity_times_mean_free_path_along_worst_axis_1e-16_ohm_m2": 37.2}, "structure": {"cell": {"a": 5.19, "c": 7.109}, "sites": [["La", "1a", 0, 0, 0], ["La", "1b", 0, 0, 0.5], ["Ni", "6i", 0.5, 0, 0.3066], ["Pt", "2c", "1/3", "2/3", 0], ["B", "2d", "1/3", "2/3", 0.5]], "relaxed_in": "r²SCAN", "starting_structure": "a calculated one from the Open Quantum Materials Database"}, "ground_state": {"method": "r²SCAN", "program": "dft", "energy_above_hull_meV_per_atom": 37, "magnetic_order": "none"}, "notes_on_the_results": {"notes": ["The plasma frequency is 2.19 eV in the ab plane and 5.06 along c, with a root mean square of 3.42. On their own k-mesh, these sums have 0.38 states per eV and atom at the Fermi level.", "The resistivity times λ is 37.2 × 10⁻¹⁶ Ω m² in the ab plane and 9.34 along c, with a harmonic mean of 18.7."]}, "run_times": {"this_property": ["r²SCAN single point with band energies (12 atoms, 384 k-points, bands at 48 k-points): 27 s on 4 vCPUs (Intel Xeon).", "r²SCAN single point with band energies, 2 runs (12 atoms, 384 k-points): 16 s (bands at 126 k-points) and 36 s (bands at 320 k-points) on 16 vCPUs (Intel Xeon).", "BoltzTraP2, band interpolation and Boltzmann transport, 2 runs (12 atoms, 5 bands): 2 s (48 irreducible k-points) and 4 s (126 irreducible k-points) on 4 vCPUs (AMD EPYC).", "Together these used 16 vCPU-minutes."]}}